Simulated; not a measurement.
{"formula": "Y5Si2Sb2", "space_group": "Cmce", "property": "Mössbauer parameters", "of": {"nucleus": "121Sb"}, "method": {"name": "r²SCAN+rVV10", "program": "dft", "known_error": "In our tests its isomer shifts missed 16 measured ones by 0.5 mm/s on average, and its quadrupole couplings missed 83 measured ones of various elements, three of them Sb's, by 10% in the median."}, "notes": ["The parameters are for atoms at rest. Velocities are for the γ ray of 37.13 keV. The coupling is eQVzz, for the ground level's tabulated quadrupole moment Q of −543 mb (Stone, IAEA, INDC(NDS)-0833, 2021).", "The isomer shift is against InSb, from the density at the nucleus by a straight line that is fitted to the measured shifts of 16 sites. In our tests that line put InSb itself at +0.47 mm/s, and not at zero. How well it ranks similar crystals hasn't been tested.", "Spin–orbit coupling is left out, which can move the gradients at and beside Sb. In our tests it moved some heavy elements' by next to nothing, and Bi's in Bi₂Se₃ by over half.", "Where the asymmetry is near 1, the signs and Vzz's axis say little."], "structure": {"cell": {"a": 15.071, "b": 7.841, "c": 7.862}, "sites": [["Y", "4a", 0, 0, 0], ["Y", "16g", 0.1265, 0.1662, 0.3344], ["Si", "8f", 0, 0.1325, 0.6314], ["Sb", "8d", 0.2053, 0, 0]], "relaxed_in": "r²SCAN+rVV10", "starting_structure": "a calculated one from the Materials Project"}, "values": {"sites": {"Sb": {"isomer_shift_mm_per_s": 1.48, "quadrupole_coupling_mm_per_s": 1.37, "Vzz_1e21_V_per_m2": -3.12, "asymmetry": 0.85, "Vzz_axis": "along a (towards a neighbouring Y)"}}}, "ground_state": {"method": "r²SCAN+rVV10", "program": "dft", "energy_above_hull_meV_per_atom": 0, "magnetic_order": "none"}, "notes_on_the_results": {"notes": ["By Löwdin's projections, Sb's valence shell holds 1.52 s and 3.97 p electrons, of which the p orbital along the axis of Vzz holds 1.33 electrons, and the two across it 1.32 each on average. These counts move charge from anions to cations, so they compare only between sites with like neighbours, and to about 0.03 electron. In our tests an imbalance of under 0.2 electron followed the gradient poorly. In a few test crystals an s electron was worth about −19 mm/s of shift, and a p electron +1."]}, "run_times": {"this_property": ["r²SCAN+rVV10 single point with electric field gradients, 2 runs (18 atoms): 16 s (200 k-points) and 30 s (448 k-points) on 16 vCPUs (AMD EPYC).", "r²SCAN+rVV10 single point (18 atoms, 200 k-points): 23 s on 16 vCPUs (AMD EPYC).", "Together these used 18 vCPU-minutes."]}}